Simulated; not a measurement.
{"formula": "LaIrSiH", "space_group": "P4/nmm", "property": "Mössbauer parameters", "of": {"nucleus": "193Ir"}, "method": {"name": "r²SCAN", "program": "dft", "known_error": "These runs use's own PAW data, which differ from the ground state's."}, "notes": ["Spin–orbit coupling is left out, which can move the gradients at and beside Ir. In our tests it moved some heavy elements' by next to nothing, and Bi's in Bi₂Se₃ by over half."], "structure": {"origin_choice": 2, "cell": {"a": 4.099, "c": 8.049}, "sites": [["La", "2c", 0.25, 0.25, 0.332], ["Ir", "2a", 0.75, 0.25, 0], ["Si", "2c", 0.25, 0.25, 0.8451], ["H", "2b", 0.75, 0.25, 0.5]], "relaxed_in": "r²SCAN", "starting_structure": "a calculated one, made by putting other elements into a structure from the Materials Project or the Crystallography Open Database and relaxing it with the learned potential PET-OMat"}, "values": {"sites": {"Ir": {"isomer_shift_mm_per_s": -0.01, "quadrupole_splitting_mm_per_s": 0.35, "Vzz_1e21_V_per_m2": 2.24, "asymmetry": 0, "Vzz_axis": "along c"}}}, "ground_state": {"method": "r²SCAN", "program": "dft", "energy_above_hull_meV_per_atom": 0, "magnetic_order": "none"}, "notes_on_the_results": {"notes": ["The parameters are for atoms at rest. Velocities are for the γ ray of 73 keV. The splitting has the sign of eQVzz, for the ground level's tabulated quadrupole moment Q of +751 mb (Stone, IAEA, INDC(NDS)-0833, 2021).", "At Ir, a coarser mesh of k-points changes the quadrupole splitting by 0.03 mm/s.", "By Löwdin's projections in the DFT code, Ir's d orbitals hold 8.07 electrons, and dxy + dx²−y² − (dxz + dyz)/2 − dz² is −0.17, with z along the axis of Vzz. These counts move charge from anions to cations, so they compare only between sites with like neighbours, and to about 0.03 electron. A positive imbalance makes Vzz more positive, but uneven p orbitals, which aren't counted, often outweigh it.", "The isomer shift is against Ir metal, from the density at the nucleus by a straight line that is fitted to the measured shifts of 7 sites. So few sites make the known error itself unsure, and five of them are complex ions, which we calculated in salts of our own choice."]}, "run_times": {"this_property": ["r²SCAN single point with electric field gradients (8 atoms, 2,744 k-points): 30 s on 4 vCPUs (Intel Xeon).", "r²SCAN single point with electric field gradients on a coarser k-mesh as a check (8 atoms, 1,352 k-points): 30 s on 4 vCPUs (Intel Xeon).", "r²SCAN single point (8 atoms, 648 k-points): 20 s on 4 vCPUs (Intel Xeon).", "Together these used 5.3 vCPU-minutes."]}}